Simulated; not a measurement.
{"formula": "Ca2As2Te", "space_group": "I4/mmm", "property": "relaxed structure and formation energy", "method": {"name": "r²SCAN+rVV10", "program": "dft"}, "notes": ["A learned potential took the relaxation's first steps, and DFT finished it. No distortion of lower symmetry was looked for, except any that an order of spins or orbitals brings, so the crystal may be unstable against one.", "The values with spin–orbit coupling rest on a further run, with no atom moved. All the others leave it out.", "The hull is built from a list of measured and predicted phases of these elements, in the same method. Most of those were relaxed by a learned potential and then loosely by DFT, which in a few left the potential's cell as it was.", "The states at the Fermi level are averaged over about 0.1 eV.", "The formation energy is relative to fcc Ca, grey As and trigonal Te.", "Our list of phases has no other structure of this formula, so none was compared."], "structure": {"cell": {"a": 3.936, "c": 16.334}, "sites": [["Ca", "4e", 0, 0, 0.3914], ["As", "4d", 0, 0.5, 0.25], ["Te", "2a", 0, 0, 0]], "relaxed_in": "r²SCAN+rVV10", "before_relaxation": {"source": "a calculated one from the Alexandria database", "space_group": "I4/mmm", "cell": {"a": 3.971, "c": 16.535}, "sites": [["Ca", "4e", 0, 0, 0.3913], ["As", "4d", 0, 0.5, 0.25], ["Te", "2a", 0, 0, 0]]}}, "values": {"formation_energy_eV_per_atom": -1.195, "energy_above_hull_meV_per_atom": 110, "cohesive_energy_eV_per_atom": 3.81, "band_gap_eV": 0.0, "states_at_fermi_level_per_eV_per_atom": 0.27, "unenhanced_sommerfeld_coefficient_mJ_per_K2_per_mol_of_atoms": 0.64, "density_g_per_cm3": 4.69, "volume_Å3_per_atom": 25.3, "magnetic_order": "none", "formation_energy_with_spin_orbit_eV_per_atom": -1.191, "band_gap_with_spin_orbit_eV": 0.0, "states_at_fermi_level_with_spin_orbit_per_eV_per_atom": 0.27, "dimensions_of_bonding": 3, "is_polar": false, "nearest_neighbours_Å": {"As–As": 2.78, "Ca–As": 3.03, "Ca–Te": 3.3}, "neighbours": {"Ca": "4 As at 3.03 Å and 4 Te at 3.30 Å", "As": "4 As at 2.78 Å and 4 Ca at 3.03 Å", "Te": "8 Ca at 3.30 Å"}, "shortest_distances_of_other_pairs_Å": {"Ca–Ca": 3.55}, "lowest_mixture_of_other_formulas": [{"formula": "CaTe", "space_group": "Fm-3m", "share_of_atoms": 0.4, "formation_energy_eV_per_atom": -1.927, "structure_is_from": "the Materials Project"}, {"formula": "Ca2As3", "space_group": "P2/c", "share_of_atoms": 0.333, "formation_energy_eV_per_atom": -1.051, "structure_is_from": "the Materials Project"}, {"formula": "CaAs3", "space_group": "P-1", "share_of_atoms": 0.267, "formation_energy_eV_per_atom": -0.69, "structure_is_from": "the Materials Project"}], "energy_above_that_mixture_meV_per_atom": 110}, "notes_on_the_results": {"notes": ["Through its 4 As and 4 Te, Ca shares faces with 5 Ca, edges with 8 Ca, and corners with 8 Ca.", "No moments survive from a start with parallel spins.", "It has no gap, as the valence and conduction bands overlap, by at least 0.53 eV.", "With spin–orbit coupling it has no gap, as the valence and conduction bands overlap by at least 0.54 eV. Without it there is none, as they overlap by at least 0.53 eV. The two overlaps come from different k-points, so a change in them needn't all be the coupling's."], "on_the_method": {"known_error": "On compounds with a large volume per atom in our tests, it missed measured formation enthalpies by 0.06 eV per atom and volumes by 1.7% on average. Its competing phases and elements may have used any of our builds. Put on one zero, their energies agreed within 0.13 meV per atom in nine of ten, but about one magnetic run in fifty ended in another state."}}, "run_times": {"relaxation_and_ground_state": ["The learned potential PET-MAD, first guess at the structure, which DFT may not use (5 atoms): 12 s on 4 vCPUs (AMD EPYC).", "r²SCAN+rVV10 single point, 4 runs (5 atoms): from 5 s (243 k-points, light settings) to 9 s (675 k-points) on 4 vCPUs, summing to 28 s.", "r²SCAN+rVV10 relaxation (5 atoms, 400 k-points, 5 steps): 15 s on 4 vCPUs (AMD EPYC).", "r²SCAN+rVV10 single point with band energies, 3 runs (5 atoms, 400 k-points): from 10 s (bands at 21 k-points) to 14 s (bands at 157 k-points) on 4 vCPUs, summing to 35 s.", "r²SCAN+rVV10 single point with band energies (5 atoms, 400 k-points, bands at 546 k-points): 8 s on 16 vCPUs (AMD EPYC).", "r²SCAN+rVV10 single point with density of states (5 atoms, 144 k-points, 1,152-point k-mesh for the density of states): 14 s on 4 vCPUs (AMD EPYC).", "r²SCAN+rVV10+SOC single point with density of states (5 atoms, 144 k-points, 1,152-point k-mesh for the density of states): 12 s on 16 vCPUs (AMD EPYC).", "r²SCAN+rVV10+SOC single point with band energies (5 atoms, 144 k-points, bands at 11 k-points): 13 s on 4 vCPUs (AMD EPYC).", "Together these used 13 vCPU-minutes."]}}